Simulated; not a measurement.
{"formula": "RbFeCr2O8", "space_group": "Pnma", "property": "dielectric response", "method": {"name": "r²SCAN+U (U = 2.5 eV on Fe and 1 eV on Cr) finite displacements for the vibrations and the Born charges, by forces and Berry phases, and HSE06 perturbation theory for the electronic permittivity, at 0 K, in its magnetic order", "program": "dft", "known_error": "In our tests of this method on magnetic insulators in which HSE06 gave a value, most of them with a U, the electronic permittivity was typically 5% from the measured one (12 crystals, whose mean errors reached 10%), and the static one typically 7% (15, many measured at room temperature, whose mean errors reached 21%)."}, "notes": ["Perturbation theory here doesn't take r²SCAN with spin, so the electronic permittivity is HSE06's, on the same structure.", "The indices and the reflectance, at normal incidence, hold well below the gap and above the vibrations, and the polarisability is by Clausius and Mossotti's relation. A single permittivity is a mean over directions, and the single index and the reflectance follow from the mean electronic permittivity. The principal indices are listed lowest first, and the birefringence is their spread.", "Tensors have x along a and y in the plane of a and b, and a Born tensor is that of the atom at its site's listed position, with a row for each direction of the field. An element's sites are numbered in the structure's order.", "The listed frequencies are harmonic, at Γ and transverse, with each degenerate set given once. Stability away from Γ wasn't calculated.", "The remaining notes are on the crystal's structure and ground state.", "In our tests on oxides, the gap in r²SCAN with a U missed measured ones by 0.5 eV on average, and was about as often too wide as too narrow.", "r²SCAN+U can choose the wrong magnetic order, or give one to a crystal that really has none."], "values": {"static_permittivity": 10.9, "electronic_permittivity": 3.82, "ionic_permittivity": 7.11, "refractive_index": 1.95, "principal_refractive_indices": [1.901, 1.923, 2.037], "birefringence": 0.136, "reflectance_below_the_gap": 0.104, "electronic_polarisability_Å3_per_formula_unit": 20.3, "static_permittivity_tensor": [[9.94, 0, 0], [0, 13.6, 0], [0, 0, 9.22]], "electronic_permittivity_tensor": [[3.61, 0, 0], [0, 4.15, 0], [0, 0, 3.7]], "born_charges_e": [{"site": "Rb", "mean": 1.36, "tensor": [[1.34, 0, -0.2], [0, 1.25, 0], [0, 0, 1.5]]}, {"site": "Fe", "mean": 5.2, "tensor": [[4.99, 0, 0.48], [0, 6.13, 0], [-1.03, 0, 4.49]]}, {"site": "Cr1", "mean": 3.57, "tensor": [[2.75, 0, -1.55], [0, 3.87, 0], [-0.13, 0, 4.08]]}, {"site": "Cr2", "mean": 3.68, "tensor": [[3.6, 0, 0.29], [0, 4.43, 0], [-0.32, 0, 3.0]]}, {"site": "O1", "mean": -1.65, "tensor": [[-3.17, 0, 1.29], [0, -0.7, 0], [1.11, 0, -1.08]]}, {"site": "O2", "mean": -2.21, "tensor": [[-2.51, 0, 2.01], [0, -0.91, 0], [1.95, 0, -3.21]]}, {"site": "O3", "mean": -0.98, "tensor": [[-2.06, 0, -0.27], [0, -0.38, 0], [-0.23, 0, -0.49]]}, {"site": "O4", "mean": -1.24, "tensor": [[-0.6, 0, 0.26], [0, -0.57, 0], [0.53, 0, -2.54]]}, {"site": "O5", "mean": -1.96, "tensor": [[-1.42, 1.15, -0.51], [1.52, -3.4, 1.13], [-0.31, 0.69, -1.05]]}, {"site": "O6", "mean": -1.91, "tensor": [[-0.76, -0.37, -0.33], [0.3, -3.15, -1.76], [0.21, -1.57, -1.82]]}], "infrared_active_frequencies_cm-1": [51, 58, 65, 70, 79, 80, 86, 96, 97, 107, 121, 150, 151, 160, 183, 186, 193, 193, 212, 217, 228, 250, 280, 290, 305, 324, 337, 343, 362, 364, 375, 390, 390, 395, 405, 414, 428, 432, 442, 448, 452, 829, 831, 849, 860, 905, 915, 928, 933, 976, 979, 994, 1004, 1028, 1059], "permittivity_that_each_adds": [0.0, 0.08, 0.0, 0.41, 0.28, 0.22, 0.34, 0.01, 0.0, 0.14, 0.28, 0.04, 0.1, 0.0, 0.07, 0.15, 0.79, 0.0, 0.23, 0.0, 0.83, 1.09, 0.24, 0.32, 0.08, 0.1, 0.0, 0.0, 0.0, 0.04, 0.0, 0.01, 0.01, 0.0, 0.01, 0.01, 0.05, 0.02, 0.11, 0.0, 0.01, 0.07, 0.22, 0.4, 0.17, 0.01, 0.01, 0.03, 0.01, 0.04, 0.0, 0.02, 0.01, 0.05, 0.0], "other_optical_frequencies_cm-1": [37, 41, 43, 53, 55, 58, 61, 61, 65, 74, 76, 77, 82, 87, 89, 94, 95, 106, 109, 115, 123, 123, 127, 130, 152, 153, 153, 163, 163, 168, 171, 191, 199, 201, 203, 226, 233, 237, 242, 243, 245, 270, 285, 298, 326, 339, 350, 355, 358, 360, 362, 365, 373, 375, 384, 386, 387, 388, 389, 407, 407, 416, 425, 426, 428, 429, 435, 463, 819, 823, 825, 828, 850, 851, 852, 869, 869, 901, 911, 915, 952, 964, 1000, 1014, 1041, 1046], "highest_polar_longitudinal_frequency_cm-1": 1064}, "structure": {"cell": {"a": 14.593, "b": 5.467, "c": 8.803}, "sites": [["Rb", "4c", 0.1221, 0.25, 0.0487], ["Fe", "4c", 0.1576, 0.25, 0.506], ["Cr", "4c", 0.3373, 0.25, 0.2545], ["Cr", "4c", 0.4359, 0.25, 0.8155], ["O", "4c", 0.0298, 0.25, 0.5822], ["O", "4c", 0.2862, 0.25, 0.4239], ["O", "4c", 0.4448, 0.25, 0.28], ["O", "4c", 0.4594, 0.25, 0.6379], ["O", "8d", 0.1259, 0.5029, 0.3536], ["O", "8d", 0.1941, 0.5041, 0.6576]], "relaxed_in": "r²SCAN+U (U = 2.5 eV on Fe and 1 eV on Cr)", "starting_structure": "a calculated one from the Materials Project"}, "ground_state": {"method": "r²SCAN+U", "program": "dft", "energy_above_hull_meV_per_atom": 0, "magnetic_order": "antiferromagnetic"}, "notes_on_the_results": {"notes": ["Of the 7.11 that the ions add to the mean permittivity, 1.09 comes from the vibration at 250 cm⁻¹ (kinetic energy 62% O and 37% Fe), 0.83 from that at 228 cm⁻¹ (52% Fe, 36% O and 11% Cr) and 0.79 from that at 193 cm⁻¹ (62% O and 31% Fe). The lowest vibration that adds 0.1 or more is at 70 cm⁻¹ (71% Rb and 18% O), and adds 0.41. The polar vibrations' mean frequency, weighted by what each adds and taken over inverse squares, is 146 cm⁻¹. That leaves out those under 70 cm⁻¹, which together add only 0.09.", "The lowest optical vibration's kinetic energy is 52% O, 23% Cr, 14% Rb and 11% Fe, and the highest one's 73% O and 27% Cr.", "The structure's symmetry forbids piezoelectricity.", "For comparison, the crystal was relaxed again and calculated wholly in PBEsol, with a U of 2.8 eV on Cr and 3.5 eV on Fe. Its volume there is 0.5% larger. Its gap on the k-mesh is then 1.94 eV. That gives a mean electronic permittivity of 4.57 and a static one of 12.7, with the lowest vibration at 33 cm⁻¹. That relaxation, and any run in PBEsol with phonons or Berry phases, count in this record's times, but not in its values."]}, "run_times": {"this_property": ["r²SCAN+U finite-difference Γ-point phonons with their ground state (48 atoms, 24 k-points, spin-polarised): 82 min on 16 vCPUs (Intel Xeon).", "r²SCAN+U single point with Berry-phase polarisation, 45 runs (48 atoms, 48 k-points, spin-polarised): 54 s to 3.9 min each on 16 vCPUs, summing to 98 min.", "HSE06 single point (48 atoms, 6 k-points, spin-polarised): 3.3 min on 16 vCPUs (Intel Xeon).", "HSE06 DFPT permittivity and Born charges with their ground state (48 atoms, 6 k-points, further k-points of its own for the field's response, spin-polarised): 28 min on 32 vCPUs (Intel Xeon).", "PBEsol+U single point (48 atoms, 16 k-points, spin-polarised): 46 s on 4 vCPUs (Intel Xeon).", "PBEsol+U single point (48 atoms, 60 k-points, spin-polarised): 56 s on 16 vCPUs (Intel Xeon).", "PBEsol+U relaxation (48 atoms, 16 k-points, spin-polarised, 6 steps): 41 s on 16 vCPUs (Intel Xeon).", "PBEsol+U single point with band energies, 2 runs (48 atoms, 60 k-points, spin-polarised): 1.7 min (bands at 21 k-points) and 1.8 min (bands at 37 k-points) on 16 vCPUs (Intel Xeon).", "PBEsol+U DFPT Γ-point phonons, permittivity and Born charges with their ground state (48 atoms, 24 k-points, further k-points of its own for the field's response, spin-polarised): 34 min on 16 vCPUs (Intel Xeon).", "Together these used 74 vCPU-hours."]}}